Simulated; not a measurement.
{"property": "binding of a point defect to a dislocation", "host": "BAs", "host_structure": "zinc-blende", "dislocation": "30° Shockley partial", "burgers_vector": "1/6⟨112⟩, 1.95 Å long", "line": "⟨110⟩", "glide_plane": "{111}", "core": "As core", "form": "glide set, with its core atoms paired along the line", "defect": "interstitial H", "series": ["Interstitials at the 30° Shockley partial (As core) in BAs, by defect", "Interstitial H at the dislocations of BAs, by dislocation"], "definition": "The defect's energy in the perfect crystal less that at its best place found at the core, each over the same cell without it, so that a positive value means attraction. The defect is defined by the atoms added and removed, and may take any shape. The main value has the Fermi level at the middle of each method's own gap, and on each side the charge that HSE06 makes stable there, among those found. The cores' own bands keep their filling.", "cell": "A periodic cell of 576 atoms, 13.5 Å long along the line, has two straight dislocations of opposite sign, joined by a ribbon of intrinsic stacking fault. Each lies 16 Å from the nearest other, and the cell was strained to cancel its mean stress, except along the line. The two cores are chemically unlike, and can carry opposite charges, which shifts each one's electrostatic potential. One dislocation takes the defect.", "method": "Plane-wave PAW DFT in our DFT code, at 0 K, with no vibrations or spin–orbit coupling. Every run has a cutoff of 330 eV (the middle of its fade, and below the program's default for many elements), with our DFT code's larger frozen core for As, and Gaussian smearing of 0.01 eV. r²SCAN relaxed the structures, at its own lattice. The values in HSE06 and a dielectric-dependent r²SCAN hybrid (10.7% exact exchange, which is 1/ε∞ in r²SCAN) are single points on those. Each supercell's energy follows our DFT code's search for lower electronic states, magnetic ones included. The reference is a perfect supercell of 576 atoms with the same length along the line. Forces are under 0.02 eV/Å, at the k-point (¼, ¼, ¼). Charged cells have Kumagai and Oba's correction, with r²SCAN's static permittivity (a mean of 9.4), and the two cells are aligned by the potential at the atoms farthest from the cores. A charge counts only where our own test finds its carriers bound to the defect, and not spread through the cell or along a core. A carrier that only a hybrid's own relaxation would trap is missed.", "search": "At the core the learned potential PET-MAD made 96 relaxations, from unlike hollows and other places and from random leaps. At each charge of the main search another learned potential relaxed 76 starts. DFT relaxed 19 structures: the lowest of those, and at other charges its own lowest and some with a bond opened, and some for their likeness to the crystal's best. The perfect crystal was searched likewise, with 15 in DFT.", "known_errors": "This kind of calculation missed its small check against measurements. In Si, r²SCAN binds neutral O 44% and neutral B 90% more strongly than measured, and neutral Au 53% more weakly, though measurements average over sites. A weaker check of sites, mostly against images of nitride alloys, passed with 9 of 10: in eight cases in GaN, AlN and diamond (four from one experiment) r²SCAN puts the solute on the observed side of the core, as its size alone would, and in GaN it picks the dislocation that gathers more Al, but not the one that gathers more Mg. Binding energies in other hosts, and the charge levels, are unchecked. In 15 repeats, a cell with 1.8 times the atoms changed r²SCAN's binding by 0.025 eV (3%) on average, and by up to 0.08 eV (20%) for a charged dopant in GaAs. In 5, a longer line changed it by 0.016 eV (1%) on average. In 29 random cases, two searches from different seeds, one twice as wide and neither with exchanges of atoms, gave main values within 0.05 eV in 25. For a vacancy and an interstitial in SiC they differed by 0.6 and 0.7 eV (19 and 66%). In 6 cases the energy at some charge differed by over 0.1 eV, so the other charges and the levels are less sure. On 67 bindings in 14 semiconductors, r²SCAN in VASP differed by 0.024 eV (2%) on average, and at most by 0.18 eV (43%), for Cu in InP. That leaves out five in which VASP ended in another spin state, and those in which it gave no value. In 58 tests of r²SCAN, PBEsol and RPBE on small cells, these settings gave forces within 0.5% of those at 600 eV with the default cores.", "doubts": ["A charged defect's binding here includes the electrostatic potential of a charged line, which depends on the distance to the other core, and in a real crystal on its screening.", "Some of these results are doubtful; see the notes after them."], "charge": {"at_the_core": -1, "in_the_perfect_crystal": 0}, "binding_energy_eV": {"r²SCAN": 1.99, "HSE06": 1.95, "dielectric-dependent r²SCAN hybrid": 2.0}, "agreement": "All find attraction. They span 0.05 eV, or 3% of their mean size.", "by_charge": {"+1": {"r²SCAN at the core": "1 B + 1 As at 1.29–1.66 Å, 0.0 μB, and metastable, as freeing carriers to a band gains 0.67 eV", "r²SCAN in the perfect crystal": "1 B + 1 As at 1.27–1.60 Å, 0.0 μB"}, "0": {"r²SCAN at the core": "leaves holes in a band", "r²SCAN in the perfect crystal": "1 B at 1.21 Å, 1.0 μB"}, "−1": {"r²SCAN at the core": "1 As at 1.52 Å, 0.0 μB", "r²SCAN in the perfect crystal": "1 B at 1.20 Å, 0.0 μB", "binding_eV": {"r²SCAN": 2.06, "HSE06": 2.02}}, "−2": {"r²SCAN at the core": "1 B at 1.19 Å, 1.0 μB, but not stable while the clean core is neutral, so the core itself may hold these carriers", "r²SCAN in the perfect crystal": "not calculated"}, "−3": {"r²SCAN at the core": "1 B at 1.19 Å, 0.0 μB, but not stable while the clean core is neutral, so the core itself may hold these carriers", "r²SCAN in the perfect crystal": "not calculated"}}, "charge_levels": {"about": "Transitions between the charges that count, in eV above the perfect crystal's valence edge, so with no shallow, hydrogen-like ones. HSE06 has only the charges that r²SCAN makes stable, or nearly so, in or near its gap, at the core or in the crystal. The core's are given only within the window in which the clean core stays neutral, as judged by the clean array's bands and by opening a bond to trap two carriers.", "r²SCAN": {"crystal's_gap": 1.4, "in_the_perfect_crystal": {"+1/0": 0.33, "0/−1": 0.77}, "window": [0.11, 0.7], "at_the_core": "none found", "binding_eV_with_the_Fermi_level_at_the_window's_ends": [1.19, 1.99]}, "HSE06": {"crystal's_gap": 1.84, "in_the_perfect_crystal": {"+1/0": 0.63, "0/−1": 0.99}, "window": [0.12, 1.16], "at_the_core": "none found", "binding_eV_with_the_Fermi_level_at_the_window's_ends": [0.64, 2.02]}}, "by_place": {"about": "r²SCAN's binding at each unlike place that it relaxed, with the charge +1 there and in the perfect crystal. It leaves out 5 where the defect didn't hold that charge or the other dislocation changed, which may be lower.", "columns": ["x from the core's middle (Å)", "y", "the clean site's volume (% over the crystal's)", "nearest atoms", "binding (eV)"], "rows": [[3.8, 2.4, 2.4, "1 B + 1 As at 1.29–1.66 Å", 0.3], [-5.4, 0.1, 0.1, "1 B + 1 As at 1.24–1.68 Å", 0.14]]}, "structures_in_r²SCAN": {"about": "Of the main states. Atoms are given in Å from the guest, with z along the line, and at the core y normal to {111}. The crystal's nearest neighbours are 2.07 Å apart. An interstitial's clean site is the six nearest atoms of the clean cell. A Löwdin charge depends on its basis, and suits only a comparison of the two places.", "clean_core": {"period_ang": 6.77, "in_6.77_ang_of_line": {"rings_of_3_4_5_or_7_atoms": {"5": 3}, "atoms_without_their_four_usual_neighbours": {"As bonded to 1 As and 3 B": 2}}, "shortest_and_longest_bonds_ang": {"B–As": [2.01, 2.19], "As–As": [2.6, 2.6]}, "least_and_greatest_bond_angle_deg": [93, 125]}, "at_the_core": {"ang_from_the_core's_middle": 0.8, "side": "the extra half-plane's (compressed)", "clean_site's_Voronoi_volume_percent_over_the_crystal's": 6.5, "electron's_potential_energy_at_the_clean_site_over_the_far_atoms'_eV": -0.48, "nearest_atoms": "1 As at 1.52 Å", "host_atoms_that_moved_over_0.3_bonds": 1, "Lowdin_charge_e": -0.02, "moment_added_to_the_cell_muB": 0.0, "charge_correction_eV": 0.09, "atoms": ["H 0.00 0.00 0.00", "As 0.23 -0.08 1.50", "As 0.23 -0.09 -2.20", "B -1.52 0.79 -1.47", "As -2.54 0.10 0.25", "B 2.06 0.79 1.36", "B -1.55 0.81 2.00", "B 0.23 -2.10 1.64", "B 0.24 -2.08 -1.79", "As 1.19 -2.73 -0.10", "B 2.05 0.78 -2.06", "As 3.01 0.09 -0.33", "B -2.64 -1.99 0.12", "As -1.28 2.85 -1.10", "As 1.81 2.84 1.03", "As -1.70 -2.71 -1.61", "B 0.75 3.50 -0.77", "As -1.71 -2.72 1.78", "B 3.10 -1.98 -0.23"]}, "in_the_perfect_crystal": {"nearest_atoms": "1 B at 1.21 Å", "host_atoms_that_moved_over_0.3_bonds": 0, "Lowdin_charge_e": 0.04, "moment_added_to_the_cell_muB": 1.0, "guest's_Hirshfeld_moment_muB": 0.04, "relaxation_volume_from_the_cell's_pressure_ang3": 8.7, "atoms": ["H 0.00 0.00 0.00", "B 0.00 -1.21 0.00", "As 0.00 1.74 0.00", "As 0.99 -1.62 -1.72", "As 0.99 -1.62 1.72", "As -1.98 -1.62 0.00", "B 2.00 2.00 0.00", "B -1.00 2.00 -1.73", "B -1.00 2.00 1.73", "B 2.92 -0.85 -1.68", "B 2.92 -0.85 1.68", "B -2.92 -0.85 -1.69", "B -2.92 -0.85 1.69", "B 0.00 -0.85 -3.37", "B 0.00 -0.85 3.37", "As 2.92 1.23 -1.69", "As 2.92 1.23 1.69", "As -2.92 1.23 -1.68", "As -2.92 1.23 1.69", "As 0.00 1.23 -3.37", "As 0.00 1.23 3.37"]}}, "notes_on_the_results": {"doubts": ["Atoms over two bonds from the defect moved by up to 0.8 Å, so the core has shifted or been rebuilt, and the value holds for one defect in each 14 Å of line.", "In r²SCAN the clean cell would itself take up charge at that Fermi level, so the neutral line isn't the true reference there."]}, "run_times": ["r²SCAN relaxation of the host alone in the dipole's cell, with a search for lower electronic states, in our DFT code (576 atoms): 33 s on one H100.", "a search of a defect's sites and shapes, with the learned potential PET-MAD, 2 runs (576 atoms): 379 to 767 s each on 16 vCPUs (AMD EPYC, Intel Xeon).", "r²SCAN relaxation of the defect in the dipole's cell, with a search for lower electronic states, in our DFT code, 19 runs (577 atoms): 23 to 106 s each on one H100.", "relaxations with a learned potential, and not DFT, 11 runs (577 atoms): 14 to 24 s each on one shared H100.", "r²SCAN relaxation of the host after the guest has left, in the dipole's cell, with a search for lower electronic states, in our DFT code, 3 runs (576 atoms): 23 to 25 s each on one H100.", "HSE06 single point of the defect in the dipole's cell, with a search for lower electronic states, in our DFT code, 4 runs (577 atoms): 36 to 38 s each on one H100.", "HSE06 single point of the host alone in the dipole's cell, with a search for lower electronic states, in our DFT code (576 atoms): 39 s on one H100.", "r²SCAN relaxation of carriers that the clean core traps, in the dipole's cell, with a search for lower electronic states, in our DFT code, 2 runs (576 atoms): 25 to 28 s each on one H100.", "HSE06 single point of carriers that the clean core traps, in the dipole's cell, with a search for lower electronic states, in our DFT code (576 atoms): 38 s on one H100.", "dielectric-dependent r²SCAN hybrid single point of the defect in the dipole's cell, with a search for lower electronic states, in our DFT code (577 atoms): 47 s on one H100.", "dielectric-dependent r²SCAN hybrid single point of the host alone in the dipole's cell, with a search for lower electronic states, in our DFT code (576 atoms): 48 s on one H100.", "r²SCAN relaxation of the host alone in the perfect supercell, with a search for lower electronic states, in our DFT code (576 atoms): 20 s on one H100.", "r²SCAN relaxation of the defect in the perfect supercell, with a search for lower electronic states, in our DFT code, 15 runs (577 atoms): 21 to 86 s each on one H100.", "HSE06 single point of the defect in the perfect supercell, with a search for lower electronic states, in our DFT code, 3 runs (577 atoms): 36 to 38 s each on one H100.", "HSE06 single point of the host alone in the perfect supercell, with a search for lower electronic states, in our DFT code (576 atoms): 38 s on one H100.", "dielectric-dependent r²SCAN hybrid single point of the defect in the perfect supercell, with a search for lower electronic states, in our DFT code (577 atoms): 47 s on one H100.", "dielectric-dependent r²SCAN hybrid single point of the host alone in the perfect supercell, with a search for lower electronic states, in our DFT code (576 atoms): 47 s on one H100."]}